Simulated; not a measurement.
{"series": "On GaF₃(01-12) at its fivefold site, a reagent hands one Cl to one Ga atom that has 2 already, and leaves with one of the surface's halogen atoms", "what_changes": "the reagent", "about": "These values are gathered from the members' own records, and the series may have further members that aren't given here. A pair of members is compared in the methods that have both. The methods disagree on it if two put it in opposite orders, each by more than any stated margin, and it's otherwise too close to tell if one is within that margin. Signs are counted likewise. A percentage is null where the mean size is within the margin. Agreement between methods doesn't show that they're right.", "quantities": [{"quantity": "the adsorption energy, in eV", "methods_and_checks": ["A model of a step in thermal atomic layer etching. Materials and reagents are varied systematically, so this pair needn't be a known or workable etch. A star marks what is bound to the surface. Each gas is the one written molecule, though some would condense or form dimers, as those of Al and Ga do strongly. Plane-wave PAW DFT on slabs in the DFT code, with no zero-point terms. A learned potential proposed the structures, r²SCAN+rVV10 converged them, and any other method is a single point on those. This sort missed our check against the temperatures at which chlorosilanes begin to exchange Cl for F on fluoride powders, which tests only an order. Over 14 cases, the path's highest point over the free reagent in r²SCAN+rVV10 put 16 of 22 like pairs (73%) in the measured order, where the mark was 75% and chance gives 50%. No other reagent or sort of surface was tested. Si(CH₃)₄, which doesn't react, lay above SiCl₄ on 5 of the 5 fluorides that have both values, where the mark was 5 of 6. No single step's measured barrier was found. RPBE has no dispersion term, so can put a state that dispersion binds, as it does a large adsorbed molecule, far too high. The methods' agreement is therefore also counted without it. A search with twice the effort and another seed led DFT to a highest saddle or a product over 0.1 eV lower in 8 of 28 repeated cases (by up to 1.19 eV), and to another sort of outcome in 3. On bare oxides alone, it found a lower one in 4 of 7. "], "members": [{"member": "AlCl(CH₃)₂", "note": "F* + AlCl(CH₃)₂ → Cl* + AlF(CH₃)₂. The gas is bound as an adduct, by its Al to the surface's F. Once the gas had left, the ligand moved to another atom. The forms with several ligands are from one search alone. Its starting surface may be metastable. Its own record lists a doubt.", "r²SCAN+rVV10": -2.36, "HSE06-D3(BJ)": -2.23, "rev-vdW-DF2": -2.01, "RPBE": -0.97, "ωB97M-V": -2.31}, {"member": "BCl₃", "note": "F* + BCl₃ → Cl* + BFCl₂. The gas is bound as an adduct, by its B to the surface's F. The forms with several ligands are from one search alone. Its starting surface may be metastable. Its own record lists a doubt.", "r²SCAN+rVV10": -1.23, "HSE06-D3(BJ)": -1.11, "rev-vdW-DF2": -0.95, "RPBE": 0.08, "ωB97M-V": -1.21}, {"member": "SiCl₄", "note": "F* + SiCl₄ → Cl* + SiFCl₃. Once the gas had left, the ligand moved to another atom. The forms with several ligands are from one search alone. Its starting surface may be metastable. Its own record lists a doubt.", "r²SCAN+rVV10": -0.75, "HSE06-D3(BJ)": -0.65, "rev-vdW-DF2": -0.55, "RPBE": 0.44, "ωB97M-V": -0.72}, {"member": "TiCl₄", "note": "F* + TiCl₄ → Cl* + TiFCl₃. The gas is bound as an adduct, by its Ti to the surface's F. Once the gas had left, the ligand moved to another atom. The forms with several ligands are from one search alone. Its starting surface may be metastable. Its own record lists a doubt.", "HSE06-D3(BJ)": -1.28, "rev-vdW-DF2": -1.04, "RPBE": 0.01, "ωB97M-V": -1.3}]}]}